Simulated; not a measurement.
{"formula": "UO2", "space_group": "Fm-3m", "property": "relaxed structure and ground state", "method": {"name": "PBE", "program": "dft", "in_general": "The crystal is relaxed with density functional theory in a plane-wave PAW code, using PBE, a GGA functional, with spin. DFT starts from a learned potential's guess (PET-MAD or PET-OMat) where that lies near the starting structure, and from the starting structure too where the guess goes far. A few collinear magnetic orders are tried wherever a moment survives, and the relaxation keeps the starting symmetry unless such an order lowers it. All this is at 0 K, for perfectly ordered crystals, without zero-point energy, spin–orbit coupling, a Hubbard U or long-range dispersion forces.", "caveats": ["The moments on uranium are the spins alone, without the orbital moment, which opposes the spin and is usually as large or larger. The real moments on uranium, and their order, may be quite different, or they may vanish.", "The ground state's runs didn't search the filling of the open d or f shell, so a state of lower energy, perhaps with a gap, may have been missed."]}, "notes": ["The moments on uranium are the spins alone, without the orbital moment, which opposes the spin and is usually as large or larger. The real moments on uranium, and their order, may be quite different, or they may vanish.", "Uranium has no stable isotope, so this crystal is radioactive."], "caution": "Some of these results are doubtful; see the notes after them.", "structure": {"cell": {"a": 5.423}, "sites": [["U", "4a", 0, 0, 0], ["O", "8c", 0.25, 0.25, 0.25]], "relaxed_in": "PBE", "starting_structure": "a measured one from the Crystallography Open Database", "before_relaxation": {"space_group": "Fm-3m", "cell": {"a": 5.468}, "sites": [["U", "4a", 0, 0, 0], ["O", "8c", 0.25, 0.25, 0.25]]}}, "values": {"volume_Å3_per_atom": 13.29, "density_g_per_cm3": 11.25, "formation_energy_eV_per_atom": -3.247, "band_gap_eV": 0.0, "magnetic_order": "ferromagnetic", "net_spin_moment_μB_per_formula_unit": 2.0, "largest_atomic_spin_moment_μB": 1.67}, "measured": ["Measured at an unlisted temperature: a = 5.468 Å (Wyckoff, Crystal Structures, volume 1, 1963; COD 9009049). The relaxed volume is 2.5% smaller."], "notes_on_the_results": {"notes": ["Relaxed UO₂: space group Fm-3m, 3 atoms in the primitive cell, 13.29 Å³ per atom, 11.25 g/cm³", "Neighbours: U has 8 O at 2.35 Å [UO₈ cube]. O has 4 U at 2.35 Å. The shortest U–U distance is 3.83 Å.", "Formation energy: −3.247 eV per atom, from α-U (space group Cmcm) and O₂ molecules.", "Magnetism: ferromagnetic, with a net moment of 2.00 μB per formula unit (μ₀M = 0.585 T). The moments within atomic spheres, whose radii are about 0.4 of each atom's shortest bond and so grow with it, are U 1.67, O −0.04 μB.", "This is the lowest state found from 15 collinear starts. On the structure relaxed from parallel spins, rougher runs with fewer k-points give the states these energies in meV per U, by the share of U–U pairs that are opposed: parallel, 0; 1/4 at 3.83 Å and half at 5.42 Å, +51; 1/3 at 3.83 Å and 1/3 at 5.42 Å, +82; half at 3.83 Å and all at 5.42 Å, +115. With each relaxed and with the full k-points, the best other state of short period lies 112 meV per U higher. An order that turns over less often, as with two layers up and two down, or unevenly, as with one spin in four, lies closer to parallel spins, at +49 meV per U with the full k-points, but isn't counted as the best other state. At least one more order whose period is longer than the shortest in its direction lies closer too, and isn't counted either. The list leaves out further states, from +141 up.", "The fillings of the 5f orbitals in these states weren't compared, so some of the difference between them may not be a coupling of the spins. A test from parallel spins can end in the filling that they have here, and so can't rule that out.", "Band gap (PBE): none, so it is a metal. The density of states at the Fermi level, averaged over about 0.1 eV, is 1.82 per eV per atom. Its spin polarisation is 100%, in favour of the majority spin. It is a half-metal: the minority spin has a gap of 3.90 eV, with the Fermi level 3.51 eV above the gap's lower edge. But PBE puts the filled 5f levels of uranium too high and the empty ones too low, which can close a gap, and makes what is said of the two spins unreliable. Such salts are usually insulators, so the real crystal may well have a gap."], "on_the_method": {"caveats": ["Band gap (PBE): none, so it is a metal. The density of states at the Fermi level, averaged over about 0.1 eV, is 1.82 per eV per atom. Its spin polarisation is 100%, in favour of the majority spin. It is a half-metal: the minority spin has a gap of 3.90 eV, with the Fermi level 3.51 eV above the gap's lower edge. But PBE puts the filled 5f levels of uranium too high and the empty ones too low, which can close a gap, and makes what is said of the two spins unreliable. Such salts are usually insulators, so the real crystal may well have a gap."]}}, "run_times": {"this_calculation": ["PBE single point, 19 runs: from 1 s (3 atoms, 432 k-points, light settings) to 16 s (12 atoms, 128 k-points, spin-polarised, light settings) on 4 vCPUs (AMD EPYC), summing to 1.7 min.", "PBE single point (12 atoms, 675 k-points, spin-polarised): 11 s on 16 vCPUs (Intel Xeon).", "PBE relaxation, 3 runs (spin-polarised): from 5 s (3 atoms, 1,024 k-points, 5 steps) to 14 s (6 atoms, 500 k-points, 6 steps) on 4 vCPUs (AMD EPYC), summing to 30 s.", "PBE relaxation (12 atoms, 256 k-points, spin-polarised, 6 steps): 18 s on 16 vCPUs (Intel Xeon).", "PBE single point with band energies, 3 runs (3 atoms, 17×17×17 k-mesh, spin-polarised): from 4 s (bands at 15 k-points) to 6 s (bands at 177 k-points) on 4 vCPUs (AMD EPYC), summing to 15 s.", "Together these used 18 vCPU-minutes."]}}